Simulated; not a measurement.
{"formula": "W3Se2S4", "space_group": "P3m1", "property": "dielectric response", "method": {"name": "r²SCAN perturbation theory for the field, and r²SCAN+rVV10 finite displacements for the vibrations, at 0 K", "program": "dft", "known_error": "In our tests against measurements, in r²SCAN, electronic permittivities over 5, in transition metals' compounds, were typically 16% too high (12 crystals), and static ones under 20 in those compounds were 13% off (10, mostly measured at room temperature)."}, "notes": ["In our tests on crystals that have gaps under 1.5 eV and no Pb or Bi, the electronic permittivity was up to 40% off.", "The indices and the reflectance, at normal incidence, hold well below the gap and above the vibrations, and the polarisability is by Clausius and Mossotti's relation. A single permittivity is a mean over directions, and the single index and the reflectance follow from the mean electronic permittivity. The principal indices are listed lowest first, and the birefringence is their spread.", "Tensors have x along a and y in the plane of a and b, and a Born tensor is that of the atom at its site's listed position, with a row for each direction of the field. An element's sites are numbered in the structure's order.", "The listed frequencies are harmonic, at Γ and transverse, with each degenerate set given once. Stability away from Γ wasn't calculated.", "The values leave out spin–orbit coupling.", "The remaining notes are on the crystal's structure and ground state.", "With spin–orbit coupling a gap in r²SCAN+rVV10 is usually too narrow, so it needn't be nearer the real one than the gap without."], "caution": "Some of these results are doubtful; see the notes after them.", "structure": {"cell": {"a": 3.21, "c": 19.662}, "sites": [["W", "1a", 0, 0, 0], ["W", "1a", 0, 0, 0.3569], ["W", "1b", "1/3", "2/3", 0.6729], ["Se", "1b", "1/3", "2/3", 0.0864], ["Se", "1b", "1/3", "2/3", 0.9136], ["S", "1a", 0, 0, 0.5941], ["S", "1a", 0, 0, 0.7517], ["S", "1b", "1/3", "2/3", 0.2781], ["S", "1b", "1/3", "2/3", 0.4357]], "relaxed_in": "r²SCAN+rVV10", "starting_structure": "a calculated one from the Alexandria database"}, "values": {"static_permittivity": 10.7, "electronic_permittivity": 10.6, "ionic_permittivity": 0.06, "refractive_index": 3.26, "principal_refractive_indices": [2.251, 3.656, 3.656], "birefringence": 1.405, "reflectance_below_the_gap": 0.281, "electronic_polarisability_Å3_per_formula_unit": 31.9, "static_permittivity_tensor": [[13.4, 0, 0], [0, 13.4, 0], [0, 0, 5.08]], "electronic_permittivity_tensor": [[13.4, 0, 0], [0, 13.4, 0], [0, 0, 5.07]], "born_charges_e": [{"site": "W1", "mean": -0.9, "tensor": [[-1.15, 0, 0], [0, -1.15, 0], [0, 0, -0.4]]}, {"site": "W2", "mean": -0.33, "tensor": [[-0.36, 0, 0], [0, -0.36, 0], [0, 0, -0.27]]}, {"site": "W3", "mean": -0.36, "tensor": [[-0.38, 0, 0], [0, -0.38, 0], [0, 0, -0.33]]}, {"site": "Se1", "mean": 0.45, "tensor": [[0.57, 0, 0], [0, 0.57, 0], [0, 0, 0.19]]}, {"site": "Se2", "mean": 0.44, "tensor": [[0.58, 0, 0], [0, 0.58, 0], [0, 0, 0.18]]}, {"site": "S1", "mean": 0.18, "tensor": [[0.19, 0, 0], [0, 0.19, 0], [0, 0, 0.16]]}, {"site": "S2", "mean": 0.19, "tensor": [[0.19, 0, 0], [0, 0.19, 0], [0, 0, 0.2]]}, {"site": "S3", "mean": 0.17, "tensor": [[0.18, 0, 0], [0, 0.18, 0], [0, 0, 0.13]]}, {"site": "S4", "mean": 0.17, "tensor": [[0.18, 0, 0], [0, 0.18, 0], [0, 0, 0.15]]}], "infrared_active_frequencies_cm-1": [4, 21, 31, 37, 177, 253, 255, 292, 293, 317, 350, 350, 420, 423, 432, 435], "permittivity_that_each_adds": [0.0, 0.0, 0.0, 0.0, 0.0, 0.05, 0.0, 0.0, 0.0, 0.0, 0.01, 0.0, 0.0, 0.0, 0.0, 0.0], "other_optical_frequencies_cm-1": [], "highest_polar_longitudinal_frequency_cm-1": 435}, "ground_state": {"method": "r²SCAN+rVV10", "program": "dft", "energy_above_hull_meV_per_atom": 20, "magnetic_order": "none"}, "notes_on_the_results": {"notes": ["The least direct gap is only 1.07 eV in r²SCAN+rVV10, whose gaps are usually too narrow, so the electronic permittivity and the figures that grow with it may be too large. In our tests r²SCAN's ε∞ was 7% above measurement in GaAs, but 29% in Cu₂O, whose band edge has d states.", "Of the 0.06 that the ions add to the mean permittivity, 0.05 comes from the vibration at 253 cm⁻¹ (kinetic energy 54% Se and 46% W) and 0.01 from that at 350 cm⁻¹ (74% S and 26% W). The polar vibrations' mean frequency, weighted by what each adds and taken over inverse squares, is 268 cm⁻¹. That leaves out those under 253 cm⁻¹, which together add under 0.01.", "The lowest optical vibration's kinetic energy is 65% W, 21% Se and 14% S, and the highest one's 75% S and 25% W.", "The lowest frequency is too near zero to tell whether the crystal would distort, since for such a vibration a real one under 20 cm⁻¹ can't be told from an imaginary one.", "In this method a strain lowers the structure's energy, so it is mechanically unstable, and these values are for it undistorted.", "The remaining notes are on the crystal's structure and ground state.", "At its size, the gap in r²SCAN+rVV10 is typically 20 to 40% too narrow, by our tests, and can be under half the real one."]}, "run_times": {"this_property": ["r²SCAN+rVV10 finite-difference Γ-point phonons with their ground state (9 atoms, 200 k-points): 80 s on 16 vCPUs (AMD EPYC).", "r²SCAN DFPT permittivity and Born charges with their ground state (9 atoms, 200 k-points, further k-points of its own for the field's response): 30 s on 16 vCPUs (AMD EPYC).", "Together these used 29 vCPU-minutes."]}}